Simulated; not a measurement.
{"formula": "Y2IrAuIn4", "space_group": "Amm2", "property": "relaxed structure and formation energy", "method": {"name": "r²SCAN", "program": "dft", "known_error": "On alloys and other crystals with few anions or none in our tests, it missed measured formation enthalpies by 0.05 eV per atom and volumes by 1.5% on average. Its competing phases and elements may have used any of our builds. Put on one zero, their energies agreed within 0.13 meV per atom in nine of ten, but about one magnetic run in fifty ended in another state."}, "notes": ["A learned potential took the relaxation's first steps, and DFT finished it. No distortion of lower symmetry was looked for, except any that an order of spins or orbitals brings, so the crystal may be unstable against one.", "The values with spin–orbit coupling rest on a further run, with no atom moved. All the others leave it out.", "The hull is built from a list of measured and predicted phases of these elements, in the same method. Most of those were relaxed by a learned potential and then loosely by DFT, which in a few left the potential's cell as it was.", "In our tests the cohesive energies of 22 transition metals missed by 0.4 eV per atom on average, and a compound carries its elements' errors in proportion.", "The states at the Fermi level are averaged over about 0.1 eV.", "A label such as Y1 counts that element's sites, in the structure's order.", "The formation energy is relative to hcp Y (ferromagnetic in r²SCAN, unlike the real metal; the moments lower that metal by about 40 meV per Y atom), fcc Ir, fcc Au and tetragonal In.", "Our list of phases has no other structure of this formula, so none was compared."], "structure": {"cell": {"a": 7.554, "b": 4.447, "c": 10.605}, "sites": [["Y", "2a", 0, 0, 0], ["Y", "2b", 0.5, 0, 0.1488], ["Ir", "2a", 0, 0, 0.2863], ["Au", "2b", 0.5, 0, 0.8615], ["In", "4c", 0.1954, 0, 0.7106], ["In", "4c", 0.2945, 0, 0.4373]], "relaxed_in": "r²SCAN", "before_relaxation": {"source": "a calculated one from the Open Quantum Materials Database", "space_group": "Amm2", "cell": {"a": 7.459, "b": 4.515, "c": 10.647}, "sites": [["Y", "2a", 0, 0, 0], ["Y", "2b", 0.5, 0, 0.1524], ["Ir", "2a", 0, 0, 0.2829], ["Au", "2b", 0.5, 0, 0.866], ["In", "4c", 0.1968, 0, 0.7095], ["In", "4c", 0.2935, 0, 0.439]]}}, "values": {"formation_energy_eV_per_atom": -0.673, "energy_above_hull_meV_per_atom": 20, "cohesive_energy_eV_per_atom": 4.22, "band_gap_eV": 0.0, "states_at_fermi_level_per_eV_per_atom": 0.35, "unenhanced_sommerfeld_coefficient_mJ_per_K2_per_mol_of_atoms": 0.83, "density_g_per_cm3": 9.57, "volume_Å3_per_atom": 22.26, "magnetic_order": "none", "formation_energy_with_spin_orbit_eV_per_atom": -0.683, "band_gap_with_spin_orbit_eV": 0.0, "states_at_fermi_level_with_spin_orbit_per_eV_per_atom": 0.37, "dimensions_of_bonding": 3, "is_polar": true, "nearest_neighbours_Å": {"Ir–In": 2.74, "Au–In": 2.8, "Y–Ir": 3.04, "Y–Au": 3.05}, "neighbours": {"Y1": "3 Ir (1 at 3.04 and 2 at 3.18 Å) and 10 In (4 at 3.21, 2 at 3.41 and 4 at 3.48 Å)", "Y2": "3 Au (1 at 3.05 and 2 at 3.17 Å) and 10 In (4 at 3.27, 2 at 3.43 and 4 at 3.52 Å)", "Ir": "6 In (2 at 2.74 and 4 at 2.79 Å) and 3 Y (1 at 3.04 and 2 at 3.18 Å)", "Au": "6 In (2 at 2.80 and 4 at 2.83 Å) and 3 Y (1 at 3.05 and 2 at 3.17 Å)", "In1": "2 Ir at 2.79 Å, 1 Au at 2.80 Å, 4 In (1 at 2.95, 1 at 2.99 and 2 at 3.36 Å) and 5 Y (2 at 3.27, 1 at 3.41 and 2 at 3.48 Å)", "In2": "1 Ir at 2.74 Å, 2 Au at 2.83 Å, 4 In (1 at 2.99, 1 at 3.10 and 2 at 3.36 Å) and 5 Y (2 at 3.21, 1 at 3.43 and 2 at 3.52 Å)"}, "lowest_mixture_of_other_formulas": [{"formula": "Y3IrAu2In3", "space_group": "P-62m", "share_of_atoms": 0.562, "formation_energy_eV_per_atom": -0.858, "structure_is_from": "OQMD"}, {"formula": "YIrIn5", "space_group": "P4/mmm", "share_of_atoms": 0.438, "formation_energy_eV_per_atom": -0.482, "structure_is_by_analogy": true}], "energy_above_that_mixture_meV_per_atom": 20}, "notes_on_the_results": {"notes": ["No lower state came from starting with parallel or opposed spins."]}, "run_times": {"relaxation_and_ground_state": ["The learned potential PET-MAD, first guess at the structure, which DFT may not use (8 atoms): 10 s on 4 vCPUs (AMD EPYC).", "r²SCAN single point, 7 runs (8 atoms): from 12 s (192 k-points, light settings) to 29 s (540 k-points) on 4 vCPUs (AMD EPYC), summing to 2.5 min.", "r²SCAN single point, 4 runs (16 atoms, 96 k-points, spin-polarised, light settings): 19 to 26 s each on 16 vCPUs (AMD EPYC), summing to 88 s.", "r²SCAN relaxation (8 atoms, 240 k-points, 7 steps): 16 s on 16 vCPUs (AMD EPYC).", "r²SCAN single point with band energies (8 atoms, 240 k-points, bands at 244 k-points): 13 s on 16 vCPUs (AMD EPYC).", "r²SCAN single point with density of states (8 atoms, 108 k-points, 864-point k-mesh for the density of states): 34 s on 4 vCPUs (AMD EPYC).", "r²SCAN+SOC single point with density of states (8 atoms, 108 k-points, 864-point k-mesh for the density of states): 34 s on 16 vCPUs (AMD EPYC).", "Together these used 53 vCPU-minutes."]}}